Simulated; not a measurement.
{"formula": "BiMnSe2Br", "space_group": "Pnma", "property": "band gap and magnetic moments under pressure", "method": {"name": "r²SCAN+rVV10, from cells of slightly less and more volume with the shape and atoms relaxed, at 0 K", "program": "dft", "known_error": "In our tests of r²SCAN on nine mostly stiff crystals without moments, the gap's dE/d ln V was on average 1.0 eV from the measured one and its dE/dP 7 meV per GPa, though a soft crystal's error per GPa can be many times that, and those tests say nothing of a magnet's slopes."}, "notes": ["The slopes leave out spin–orbit coupling, which can change them.", "The remaining notes are on the crystal's structure and ground state.", "Without spin–orbit coupling, the gap in r²SCAN+rVV10 of a compound of Pb, Bi or Po can be far wider than the real one, as it is in PbTe and Bi₂Te₃.", "With spin–orbit coupling a gap in r²SCAN+rVV10 is usually too narrow, so it needn't be nearer the real one than the gap without.", "r²SCAN+rVV10 can choose the wrong magnetic order, or give one to a crystal that really has none."], "caution": "Some of these results are doubtful; see the notes after them.", "values": {"gap_slope_with_pressure_meV_per_GPa": 5.7, "gap_slope_with_log_volume_eV": -0.23, "least_direct_gap_slope_with_log_volume_eV": null, "log_moment_slope_with_log_volume": 0.12, "hydrostatic_bulk_modulus_GPa": 40.2}, "structure": {"cell": {"a": 9.868, "b": 4.022, "c": 12.853}, "sites": [["Bi", "4c", 0.1968, 0.25, 0.0318], ["Mn", "4c", 0.4943, 0.25, 0.76], ["Se", "4c", 0.2487, 0.25, 0.6792], ["Se", "4c", 0.445, 0.25, 0.3814], ["Br", "4c", 0.067, 0.25, 0.3897]], "relaxed_in": "r²SCAN+rVV10", "starting_structure": "a calculated one from the Open Quantum Materials Database"}, "ground_state": {"method": "r²SCAN+rVV10", "program": "dft", "energy_above_hull_meV_per_atom": 0, "band_gap_eV": 1.68, "band_gap_with_spin_orbit_eV": 1.04, "magnetic_order": "antiferromagnetic"}, "notes_on_the_results": {"notes": ["With 2% less and more volume (steps of 0.02 in ln V), and the shape and atoms relaxed, in the same magnetic order, the pressure changes by +0.86 and −0.75 GPa, which is a bulk modulus of 40.2 GPa. Each 1% of volume changes a by 0.35%, b by 0.21% and c by 0.45%.", "The r²SCAN+rVV10 gap changes by +3 meV when squeezed and by −6 meV when stretched, so dE/d ln V is −0.23 eV and dE/dP is 5.7 meV per GPa. The two sides differ, so that slope is rough.", "The least direct gap changes by −26 meV when squeezed and by −16 meV when stretched. Those make no single slope. The squeezed side alone gives a dE/d ln V of 1.32 eV and the stretched side −0.81, and neither counts as a result.", "The integral of the spin density's size, which is 0.96 μB per atom, changes by −0.25% when squeezed and by +0.23% when stretched, so d ln m/d ln V is 0.12.", "A slope of under 1 eV in the volume is within the method's error, so even its sign is unsure.", "The remaining notes are on the crystal's structure and ground state.", "The ground state's band edges weren't searched for again with spin–orbit coupling, so its gap with that may be too wide."]}, "run_times": {"this_property": ["r²SCAN+rVV10 relaxation in a fixed cell, 7 runs (40 atoms, 40 k-points, spin-polarised): from 89 s (4 steps) to 3.0 min (6 steps) on 16 vCPUs, summing to 17 min.", "r²SCAN+rVV10 single point with band energies, 3 runs (40 atoms, 40 k-points, bands at 23 k-points, spin-polarised): 64 to 79 s each on 16 vCPUs (AMD EPYC), summing to 3.6 min.", "Together these used 5.4 vCPU-hours."]}}